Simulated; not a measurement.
{"film": "amorphous In–Zn oxide (In:Zn = 2:1)", "defect": "one added H", "method": "Plane-wave PAW DFT in VASP 6.6.1, with the potentials In_d, Ga_d_GW, Zn, O and H, at 450 eV, in a periodic amorphous cell of about 72 metal atoms, made self-consistent at the one k-point (¼, ¼, ¼). Each run begins with a rough one in PBEsol, which in a charged cell gives a BRMIX warning, as it starts from neutral atoms. Every run is a single point at a structure that r²SCAN relaxed in our DFT code, in a cell that a learned potential had quenched. A defect's structure is a minimum from a search about one site. It needn't be the lowest there, nor its charge the stable one. The cell has one defect for about 100 O, and a uniform background cancels any charge. Its O are matched to the perfect film's by the least movement, which also names any vacant site, and a distance from the defect is from the nearest of that site and its H. r²SCAN and LAK are meta-GGAs, and HSE06 is a screened hybrid. A quadrupole coupling, as NMR sees it, is C_Q = eQV_zz/h, where V_zz is the largest principal value in size of the electric field gradient at the nucleus, with the atoms at rest and no spin. η is that tensor's asymmetry, from 0 to 1, and near 1 the sign of C_Q means little. Q is 2.85783 for ²H, −25.58 for ¹⁷O, 772 for ¹¹⁵In, 107 for ⁷¹Ga and 122 for ⁶⁷Zn, in mb (Pyykkö, Mol. Phys. 116, 1328, 2018), the last good to 8%. The cores are frozen, so their polarisation is left out. The atoms described are any H, any hydroxyl's O, the nearest metal to any H on metal and, where electrons are trapped, the nearby metal or pair of metals whose spheres gain most s electrons in r²SCAN. Beside an H, those must also match the metals that hold the electrons in our DFT code. If that leaves no O or no metal, the most changed one is added, which is that within 4 Å whose 1s level the defect moves most, up or down. In, Ga and Zn count as bonded to O within 2.65, 2.35 and 2.5 Å, and to H within 2.45, 2.2 and 2.25, and H to O within 1.3.", "film's_making": "The film is modelled by 8 cubic, periodic and stoichiometric cells of 168 atoms, with no surface and no hydrogen of their own. A learned potential cooled each from a melt, at 30 K/ps from 1,900 to 700 K, at no pressure. Most compositions were cooled more slowly, but those like this one then tend to crystallise. r²SCAN relaxed the cells to zero pressure, though a cube keeps a shear stress of about 1 GPa, and aged them: it put a vacancy (neutral, and +2) or a proton at each O, or a hydride beside each metal atom, relaxed, undid that and relaxed again, and kept any form that was over 0.04 eV lower with no O–O or metal–metal bond. A wider search can still find lower ones. A sputtered or ALD film isn't made so, and its structure may differ.", "known_errors": "Against PySCF's r²SCAN with all electrons in 11 small molecules, the gradients at In, Ga and Zn were on average 10 to 12% too small with the usual potentials, and 2 to 4% with semicore ones, which free the next s and p shells. With either they were about 4% too small at O, and 3% too large at H. In four cells of amorphous InGaZnO₄, semicore potentials raised In's by 10%, Ga's by 9% and Zn's by 4%. No value here is corrected for that. In five defects' cells with the usual potentials, a cutoff of 600 eV or four k-points moved an element's in r²SCAN by under 1% on average. No larger cell was tried, and no second code has repeated a film.", "lab_check": "Against seven measured couplings of Zn, Ga and O in crystalline oxides and hydroxides, r²SCAN's median miss was 20%, which misses our bar of 15%, LAK's 20% and HSE06's 18%. r²SCAN's were 20 to 26% too small at three Ga, 43% at the one Zn, and up to 17% too large at three O. With semicore potentials, which we tried afterwards, its median miss was 18%. We found none at In or H, or in a film.", "series": "Quadrupole couplings: added H atoms in amorphous In–Zn oxide (In:Zn = 2:1)", "cell": {"name": "cell 5, site 156", "atoms_with_no_defect": "In48 Zn24 O96", "side_Å": 12.98, "film's_density_g/cm³": 6.48}, "charge": "−1", "hydrogen_is": "a hydroxyl", "atoms_within_4_Å_of_the_defect_or_described_below,_by_their_numbers_in_this_cell,_xyz_in_Å": "H 168: 0.00 0.00 0.00; O 133: -0.76 -0.59 0.19; O 158: 1.09 1.16 0.71; O 117: 1.07 -0.34 -2.16; In 21: 0.08 0.22 2.43; In 8: -1.93 -0.30 -1.51; In 31: 2.46 0.33 -0.63; Zn 49: -0.48 -2.53 0.45; O 113: -1.77 1.85 -0.76; In 1: -0.43 2.86 0.58; O 163: 0.37 -1.95 2.21; O 92: -1.45 1.71 2.07; Zn 68: -3.14 1.13 0.87; O 156: 3.18 -1.44 0.07; O 166: 0.10 -3.44 -1.16; O 82: -2.30 -2.68 1.04; O 127: -1.53 -1.95 -2.74; O 87: -3.74 -0.08 -0.59; Zn 71: 2.62 2.04 1.88; In 4: 0.88 -2.23 -3.02; In 6: 0.52 0.77 -3.97; In 46: 1.43 3.13 -2.73", "about_this_form": ["This form is a minimum in r²SCAN, but not in HSE06. Relaxing it in HSE06 in our DFT code led to another structure, with a move of 0.9 Å and a formation energy about 0.2 eV lower. All values here, HSE06's included, are at r²SCAN's structure.", "In r²SCAN this form's highest filled level lies over the conduction edge or within 0.3 eV of it, so in a larger cell the band may take its electrons.", "Its H is bonded as at charge +1, and metals nearby trap the two further electrons. Except in Ga-rich films with no In, such forms nearly always lie over their site's form at +1 in HSE06, even with the Fermi level at the conduction edge.", "The film doesn't go back once this defect is undone, so its changes include a lasting rearrangement."], "nuclei": [{"nucleus": "²H of atom 168", "is": "a hydroxyl's H", "neighbours_(and_how_many_O_each_metal_has)": "nearest O at 0.977 and 1.74 Å; its O has Zn at 1.98 Å (4 O), In at 2.09 Å (5 O), In at 2.52 Å (6 O)", "C_Q_MHz": {"r²SCAN": 0.248, "LAK": 0.247, "HSE06": 0.25}, "η": {"r²SCAN": 0.06, "LAK": 0.06, "HSE06": 0.06}}, {"nucleus": "¹⁷O of atom 133", "is": "a hydroxyl's O", "neighbours_(and_how_many_O_each_metal_has)": "Zn at 1.98 Å (4 O), In at 2.09 Å (5 O), In at 2.52 Å (6 O); H at 0.977 Å", "from_the_defect_Å": 0.98, "in_the_perfect_film": "Zn at 1.95 Å (4 O), In at 2.12 Å (6 O), In at 2.22 Å (5 O), In at 2.26 Å (6 O)", "moved_from_there_Å": 0.57, "in_the_perfect_film_in_r²SCAN": {"C_Q_MHz": -2.14, "η": 0.69}, "C_Q_MHz": {"r²SCAN": -4.78, "LAK": -5.09, "HSE06": -4.79}, "η": {"r²SCAN": 0.7, "LAK": 0.59, "HSE06": 0.76}}, {"nucleus": "¹¹⁵In of atom 6", "is": "a metal with a share of the trapped electrons", "neighbours": "O at 2.13, 2.15, 2.18 and 2.20 Å; nearest metal In at 2.81 Å", "from_the_defect_Å": 4.08, "in_the_perfect_film": "O at 2.10, 2.14, 2.15, 2.16, 2.18 and 2.54 Å; nearest metal In at 3.09 Å", "moved_from_there_Å": 0.33, "s_electrons_gained_in_r²SCAN": 0.1, "in_the_perfect_film_in_r²SCAN": {"C_Q_MHz": 171, "η": 0.19}, "C_Q_MHz": {"r²SCAN": 201, "LAK": 206, "HSE06": 212}, "η": {"r²SCAN": 0.31, "LAK": 0.34, "HSE06": 0.33}}, {"nucleus": "¹¹⁵In of atom 46", "is": "a metal with a share of the trapped electrons", "neighbours": "O at 2.12, 2.14, 2.21, 2.21 and 2.38 Å; nearest metal In at 2.81 Å", "from_the_defect_Å": 4.39, "in_the_perfect_film": "O at 2.03, 2.05, 2.13, 2.14 and 2.41 Å; nearest metal In at 3.09 Å", "moved_from_there_Å": 0.24, "s_electrons_gained_in_r²SCAN": 0.05, "in_the_perfect_film_in_r²SCAN": {"C_Q_MHz": -208, "η": 0.33}, "C_Q_MHz": {"r²SCAN": 122, "LAK": 131, "HSE06": 132}, "η": {"r²SCAN": 0.15, "LAK": 0.25, "HSE06": 0.2}}], "other_atoms_within_4_Å": {"columns": "the atom (and its neighbours), its distance from the defect in Å, C_Q in MHz in the perfect film in r²SCAN, the same here in r²SCAN, LAK and HSE06, and η here in r²SCAN", "rows": ["O 158 (In3Zn) 1.74 1.73 -2.19 -1.98 -2.40 0.79", "O 117 (In3, was In4) 2.44 2.92 4.69 4.30 4.87 0.14", "In 21 (6 O) 2.44 90 -88 -88 -94 0.79", "In 8 (5 O, was 6 O) 2.47 166 215 211 225 0.70", "In 31 (5 O) 2.56 106 -170 -169 -177 0.39", "Zn 49 (4 O) 2.61 17.8 15.7 16.1 16.4 0.91", "O 113 (In3Zn) 2.68 3.17 -2.85 -2.62 -3.08 0.91", "In 1 (6 O) 2.95 -174 160 159 168 0.71", "O 163 (In3Zn) 2.97 1.26 1.74 1.73 1.79 0.92", "O 92 (In3Zn) 3.05 2.14 2.64 2.39 2.85 0.34", "Zn 68 (5 O) 3.45 -15.9 -9.4 -9.6 -9.7 0.98", "O 156 (In4) 3.50 -3.60 -2.84 -2.57 -2.98 0.67", "O 166 (In2Zn2) 3.63 -2.39 -2.10 -2.05 -2.16 0.52", "O 82 (InZn2) 3.68 5.91 5.67 5.31 5.89 0.37", "O 127 (In3Zn) 3.70 2.06 2.14 1.91 -2.35 0.97", "O 87 (In2Zn) 3.79 5.01 4.57 4.12 4.90 0.47", "Zn 71 (5 O) 3.82 24.1 27.2 27.8 27.5 0.34", "In 4 (6 O) 3.86 -225 -274 -274 -293 0.38"]}, "run_times": ["r²SCAN ground state, with core levels and field gradients, in VASP, 2 runs (168 to 169 atoms): 651 to 785 s each on 16 vCPUs (AMD EPYC).", "LAK ground state, with core levels and field gradients, in VASP (169 atoms): 928 s on 16 vCPUs (Intel Xeon).", "HSE06 ground state, with core levels and field gradients, in VASP (169 atoms): 2,127 s on 16 vCPUs (Intel Xeon)."]}